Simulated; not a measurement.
{"formula": "ZrIr4Zn2Sn", "space_group": "P4/mmm", "property": "plasma frequency and Fermi velocity", "method": {"name": "r²SCAN", "program": "The DFT code and BoltzTraP2 26.3.1", "known_error": "In our tests on 28 metals, its plasma frequencies missed the measured ones by 13% in the median and were mostly too high, most of all in the magnets Fe and FeSn, at 1.7 and 2.6 times the measured."}, "notes": ["BoltzTraP2 interpolated the bands from 1008 irreducible k-points. The sums over the Fermi surface are at 300 K, without spin–orbit coupling. The plasma frequency is Drude's, unscreened. All electrons are taken to have one mean free path λ, which isn't calculated. Correlations that make electrons heavier are left out."], "structure": {"cell": {"a": 4.241, "c": 6.864}, "sites": [["Zr", "1a", 0, 0, 0], ["Ir", "4i", 0, 0.5, 0.2558], ["Zn", "1b", 0, 0, 0.5], ["Zn", "1c", 0.5, 0.5, 0], ["Sn", "1d", 0.5, 0.5, 0.5]], "relaxed_in": "r²SCAN", "starting_structure": "a calculated one from the Open Quantum Materials Database"}, "values": {"plasma_frequency_eV": 4.12, "rms_fermi_velocity_1e5_m_per_s": 6.37, "resistivity_times_mean_free_path_1e-16_ohm_m2": 20.0, "lowest_plasma_frequency_eV": 3.61, "highest_plasma_frequency_eV": 4.99, "resistivity_times_mean_free_path_along_best_axis_1e-16_ohm_m2": 12.5, "resistivity_times_mean_free_path_along_worst_axis_1e-16_ohm_m2": 28.7}, "ground_state": {"method": "r²SCAN", "program": "dft", "energy_above_hull_meV_per_atom": 61, "magnetic_order": "none"}, "notes_on_the_results": {"notes": ["The plasma frequency is 3.61 eV in the ab plane and 4.99 along c, with a root mean square of 4.12. On their own k-mesh, these sums have 0.25 states per eV and atom at the Fermi level.", "The resistivity times λ is 28.7 × 10⁻¹⁶ Ω m² in the ab plane and 12.5 along c, with a harmonic mean of 20.0."]}, "run_times": {"this_property": ["r²SCAN single point with band energies, 2 runs (8 atoms, 384 k-points): 12 s (bands at 72 k-points) and 14 s (bands at 168 k-points) on 4 vCPUs (AMD EPYC).", "r²SCAN single point with band energies, 5 runs (8 atoms, 384 k-points): from 11 s (bands at 390 k-points) to 16 s (bands at 320 k-points) on 16 vCPUs, summing to 67 s.", "BoltzTraP2, band interpolation and Boltzmann transport, 4 runs (8 atoms, 6 bands): from 10 s (72 irreducible k-points) to 17 s (1,008 irreducible k-points) on 4 vCPUs (AMD EPYC), summing to 53 s.", "Together these used 23 vCPU-minutes."]}}